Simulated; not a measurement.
{"formula": "Cs4AmO5", "space_group": "I4", "property": "refractive index and optical absorption", "method": {"name": "r²SCAN by independent particles, moved to HSE06's gap, without excitons, local fields, phonons or spin–orbit coupling", "program": "dft", "known_error": "We have no test on magnets, and in our tests on 54 other crystals with direct gaps over 1.2 eV, it missed the refractive index measured below the gap by 3% on average."}, "notes": ["Spin–orbit coupling, which is left out, splits a partly filled f shell, and may change the gap and this spectrum markedly.", "The onsets share the error of HSE06's gap. We have no test on such magnets, and in our tests on four magnetic dioxides of actinides HSE06 missed the measured gap by 0.3 eV on average.", "The remaining notes are on the crystal's structure and ground state.", "Nearly all the compounds of Am from which the hull is built are copies of like elements' compounds, so a missing competing phase is likelier than usual.", "A partly filled 5f shell has several states in r²SCAN, and a calculation can end in one that is up to 0.1 eV per atom above the lowest, with another gap and another ranking of the magnetic orders. In our tests against measurement, r²SCAN bound trivalent americium too weakly, by about 0.8 eV for each Am atom, and tetravalent by 0.4. So it can make americium divalent where it really isn't.", "r²SCAN puts the filled 5f levels of americium too high and the empty ones too low, so the real gap may be much wider than r²SCAN's, as it was by 1.5 to 2 eV in our tests of three dioxides.", "r²SCAN can choose the wrong magnetic order, or give one to a crystal that really has none."], "caution": "Some of these results are doubtful; see the notes after them.", "structure": {"cell": {"a": 9.079, "c": 5.782}, "sites": [["Cs", "8c", 0.095, 0.2978, 0], ["Am", "2a", 0, 0, 0.4794], ["O", "2a", 0, 0, 0.1107], ["O", "8c", 0.0735, 0.2061, 0.4956]], "relaxed_in": "r²SCAN", "starting_structure": "a guess, made by putting other elements into another crystal's structure, with its cell estimated from like compounds, by learned potentials and a fit to DFT's volumes"}, "values": {"refractive_index_at_long_wavelengths": 1.88, "electronic_permittivity": 3.54, "refractive_index_at_589_nm": 1.96, "refractive_index_at_589_nm_by_polarisation": {"across c": 2.02, "along c": 1.83}, "birefringence_at_long_wavelengths": 0.146, "birefringence_at_589_nm": 0.185, "abbe_number": null, "onset_of_direct_absorption_at_1_per_μm_eV": 2.28, "onset_above_band_gap_eV": 0.02, "onset_of_direct_absorption_at_10_per_μm_eV": 3.91, "direct_absorption_at_589_nm_per_μm": 0, "efficiency_of_an_ideal_solar_cell_0.5_μm_thick_by_direct_absorption_percent": 8.0}, "ground_state": {"method": "r²SCAN", "program": "dft", "energy_above_hull_meV_per_atom": 30, "magnetic_order": "antiferromagnetic"}, "notes_on_the_results": {"notes": ["Every transition is moved up by 1.43 eV, which makes the least direct gap 2.28 eV, as in HSE06. That is also its band gap, to within 0.02 eV.", "The transition across r²SCAN's least direct gap is forbidden or nearly so: its Kane energy 2|p|²/m is under 0.01 eV. No transition at that point up to 3.0 eV higher has a mean Kane energy of 1 eV.", "Some polarisation reaches 1 per μm at 2.28 eV, but from 2.45 to 2.81 eV none does, and only at 3.48 eV do they all. By axis, it is first reached at 2.28 eV across c and 3.38 eV along c. In between, the strongest absorption falls back to 0.00 per μm, at 2.61 eV.", "Up to 9 eV, the mean ε₂, smoothed by 0.1 eV, has 7 peaks, of which the lowest in energy and the most prominent are 0.31 at 3.1 eV, 3.3 at 4.8 eV, 5.5 at 6.3 eV and 4.5 at 7.0 eV.", "The mean index rises by 0.0071 from 656 to 486 nm, for an Abbe number of 134.0, which doesn't count, since the crystal absorbs at or near those wavelengths.", "Sunlight (AM1.5G) offers 9.5 mA/cm² above the band gap of 2.26 eV, of which a film 500 nm thick on a mirror, with no reflection at its front, absorbs 4.5. With only the radiative loss of a perfect absorber with that gap, a film's efficiency would be 8.0%. That is as uncertain as the absorption near the edge.", "The shift exceeds the gap that it corrects, so the strength of the absorption near the edge is uncertain. Where that absorption is strong, the index is uncertain too, even at long wavelengths. In a magnet one shift for all transitions is crude, and those within an ion's own shell, which colour many such crystals, are missing. With Am, spin–orbit coupling could lower the edge by anything from almost nothing to about 1.2 eV, and no value from this spectrum is corrected for that. If p, d or f levels of Am form a band edge, spin–orbit coupling mixes them, which can brighten a weak or forbidden transition, though not one that parity forbids, and can shrink the spread between polarisations. r²SCAN misplaces the f levels of Am, so the transitions from or to them are unreliable.", "The order of its spins splits polarisations that the given structure makes alike, so the spread of the onsets is unsure, and the birefringence may owe something to that order.", "A weaker band lies below the main absorption, and the onset at 1 per μm may be either's.", "The remaining notes are on the crystal's structure and ground state.", "The crystal lies 30 meV per atom above another structure of this formula, one built by analogy with a form of K₄UO₅, in space group P-1.", "The ground state's moments on americium are the spins alone, without the orbital moments that spin–orbit coupling brings. The real moments on americium, and their order, may be quite different, or they may vanish."]}, "run_times": {"this_property": ["HSE06 single point with band energies (20 atoms, 18 k-points, bands at 9 k-points, spin-polarised): 25 min on 16 vCPUs (Intel Xeon).", "PBEsol+U single point, 2 runs (20 atoms, 6 k-points, spin-polarised): 24 s to 8.2 min each on 4 vCPUs (Intel Xeon).", "PBEsol+U search for the lowest filling of the orbitals (20 atoms, 6 k-points, spin-polarised, light settings): 5.6 min on 4 vCPUs (Intel Xeon).", "HSE06 single point, with its SCF unconverged, 2 runs (20 atoms, 18 k-points, spin-polarised): 3.7 to 4.5 min each on 16 vCPUs (Intel Xeon).", "r²SCAN single point with independent-particle optics, 2 runs (20 atoms, 96 k-points, spin-polarised): 5.7 min (1 k-point for the optics, 54 empty bands) and 70 min (112 empty bands, k·p interpolation between the k-points) on 16 vCPUs.", "Together these used 30 vCPU-hours."]}}